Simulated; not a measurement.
{"formula": "PdSn4", "space_group": "Ccce", "property": "surface energy and work function", "of": {"face": "(0 0 1)", "termination": "2 Sn, with Pd at 1.09 Å beneath it as cut"}, "method": {"name": "r²SCAN on a slab", "program": "dft", "known_error": "In our r²SCAN tests, work functions were 0.2 eV too low on average and up to 0.7 (37 faces of 16 crystals), and five elements' mean surface energies within 21% of measurement; compounds' are untested."}, "notes": ["The surface stress is rough: in our test on one face of a metal, it went from 0.8 to 1.9 N/m with the mesh and the thickness.", "The cut breaks 26.7 Sn–Sn (3.26 to 3.40 Å) and 10.7 Pd–Sn (2.81 Å) bonds per nm², for the two new faces together.", "The slab is bare and stoichiometric. A learned potential (PET-OMat) chose its cut and starting positions, from which r²SCAN relaxed it. A reconstruction may have been missed, and no other thickness was tried.", "The values leave out spin–orbit coupling.", "The remaining notes are on the crystal's structure and ground state.", "r²SCAN puts grey tin, the reference for Sn, about 0.1 eV per atom too far below white tin, the metal (against the real difference in Mehl et al., arXiv:2010.07168). So a metal's formation energy can be about 0.1 eV too high for each Sn atom, as our fit to measured intermetallics also finds, with a wide scatter. That changes its energy above the hull only where elemental Sn is a competing phase."], "structure": {"origin_choice": 2, "cell": {"a": 6.478, "b": 11.571, "c": 6.442}, "sites": [["Pd", "4a", 0, 0.25, 0.25], ["Sn", "16i", 0.1711, 0.1243, 0.5808]], "relaxed_in": "r²SCAN", "starting_structure": "a measured one from the Crystallography Open Database", "slab": {"atoms": 20, "thickness_A": 12.9, "surface_cell": {"a": 6.48, "b": 6.63, "gamma": 60.8}}}, "values": {"surface_energy_J_per_m2": 0.65, "work_function_eV": 4.37, "tensile_surface_stress_averaged_over_directions_N_per_m": 0.1, "outer_atoms_move_out_from_slab_middle_A": {"Sn": -0.14}}, "ground_state": {"method": "r²SCAN", "program": "dft", "energy_above_hull_meV_per_atom": 55, "magnetic_order": "none"}, "run_times": {"this_property": ["The learned potential PET-OMat, first guess at the structure, which DFT may not use (10 atoms): 8 s on 4 vCPUs (AMD EPYC).", "The learned potential PET-OMat, screening and relaxations of candidate slabs, 3 runs (at most 112 atoms): from 56 s (1 face) to 6.9 min (14 faces) on 16 vCPUs (AMD EPYC), summing to 8.8 min.", "r²SCAN relaxation in a fixed cell, 3 runs (36 k-points, cell with vacuum): from 74 s (20 atoms, 4 steps) to 7.0 min (30 atoms, 7 steps) on 16 vCPUs (AMD EPYC), summing to 15 min.", "r²SCAN single point, 6 runs: from 13 s (10 atoms, 891 k-points) to 79 s (30 atoms, 81 k-points, cell with vacuum) on 16 vCPUs, summing to 5.3 min.", "Together these used 7.7 vCPU-hours.", "These runs were for 3 cuts of its faces together."]}}